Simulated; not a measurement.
{"formula": "AsSe2", "space_group": "C2", "property": "one free layer's structure and bands, and the energy to peel it off the crystal", "method": {"name": "r²SCAN+rVV10, with HSE06 for the gap that is marked so", "program": "dft", "known_error": "In our tests its exfoliation energies lay within the wide scatter of measurements for three crystals and 35% under the one measurement for a fourth, the gaps of 11 monolayers were on average a fifth narrower than tunnelling spectra give on a substrate (which itself narrows them), and the ionisation energies of three dichalcogenides were within 0.15 eV of the usual values on a substrate, so that with the narrow gaps their affinities came out 0.4 to 0.6 eV too large, while wide-gap BN's ionisation energy was 1.5 eV too small. Those tests were all without HSE06."}, "notes": ["Here k is in the reciprocal vectors of the layer's cell.", "The layer's values leave out spin–orbit coupling.", "The shortest contact between the crystal's layers is Se–Se.", "The layer was relaxed with about 14 Å of vacuum between its images, keeping its symmetry, and wasn't tested for distortions or unstable vibrations. Its cell is converged to about 0.3% by its stress, with any steps made between relaxations in fixed cells.", "The space group and the ground state are the bulk crystal's, as are the sizes of the errors in the later notes, though their warnings about the method hold for the layer too.", "The remaining notes are on the crystal's structure and ground state.", "The gap in r²SCAN+rVV10 is typically 20 to 30% too narrow, by our tests."], "caution": "Some of these results are doubtful; see the notes after them.", "values": {"exfoliation_energy_meV_per_Å2": 17.9, "exfoliation_energy_meV_per_atom": 96, "layer_band_gap_eV": 2.0, "layer_gap_is_direct": false, "layer_least_direct_gap_eV": 2.15, "layer_valence_top_at": "a point near k = (0.22, 0.39)", "layer_conduction_bottom_at": "a point near k = (0, 0.42)", "layer_band_gap_hse06_eV": 2.53, "layer_ionisation_energy_eV": 5.47, "layer_electron_affinity_eV": 3.47, "layer_magnetic_order": "none", "layer_thickness_between_outermost_nuclei_Å": 3.03, "layer_strain_when_freed_percent": {"least": -2.9, "greatest": 0.9}, "layer_spacing_in_the_crystal_Å": 4.94, "shortest_contact_between_layers_Å": 3.34}, "structure": {"free_layer": {"layer_group_in_its_standard_setting": "c211", "cell": {"a": 4.205, "b": 7.792, "gamma": 105.65}, "columns": ["element", "x", "y", "height_Å"], "atoms": [["As", 0.1041, 0.6919, -0.39], ["As", 0.4121, 0.3081, 0.39], ["Se", 0.3717, 0.484, -1.516], ["Se", 0.6734, 0.1111, -0.827], ["Se", 0.5623, 0.8889, 0.827], ["Se", 0.8877, 0.516, 1.516]], "relaxed_in": "r²SCAN+rVV10"}, "bulk_crystal": {"cell": {"a": 15.449, "b": 4.167, "c": 11.925, "beta": 124.1}, "sites": [["As", "4c", 0.1322, 0, 0.4403], ["As", "4c", 0.1841, 0.9133, 0.059], ["Se", "4c", 0.0333, 0.2789, 0.932], ["Se", "4c", 0.0916, 0.3678, 0.5662], ["Se", "4c", 0.168, 0.7924, 0.8515], ["Se", "4c", 0.2039, 0.3793, 0.3512]], "relaxed_in": "r²SCAN+rVV10", "starting_structure": "a calculated one from the Alexandria database"}}, "ground_state": {"method": "r²SCAN+rVV10", "program": "dft", "energy_above_hull_meV_per_atom": 15, "magnetic_order": "none"}, "notes_on_the_results": {"notes": ["Where the edges lie is less sure than the gap, since other valleys may come close.", "In HSE06, by the DFT code, at the same positions and without spin–orbit coupling, the layer's gap is 2.53 eV, indirect by 0.17 eV. The crystal's gap in HSE06 is 1.77 eV."]}, "run_times": {"this_property": ["r²SCAN+rVV10 single point, 4 runs: from 11 s (6 atoms, 18 k-points, cell with vacuum) to 23 s (12 atoms, 54 k-points) on 4 vCPUs, summing to 60 s.", "r²SCAN+rVV10 single point, 5 runs (12 atoms, 54 k-points): 10 to 12 s each on 16 vCPUs, summing to 52 s.", "r²SCAN+rVV10 relaxation in a fixed cell, 10 runs (6 atoms, 18 k-points, cell with vacuum): from 20 s to 27 s (both of those: 5 steps) on 4 vCPUs (AMD EPYC), summing to 3.9 min.", "r²SCAN+rVV10 single point with band energies, 2 runs (6 atoms, 18 k-points, cell with vacuum): 12 s (bands at 65 k-points) and 14 s (bands at 44 k-points) on 16 vCPUs (AMD EPYC).", "r²SCAN+rVV10 single point with band energies (6 atoms, 18 k-points, bands at 15 k-points, cell with vacuum): 19 s on 4 vCPUs (AMD EPYC).", "HSE06 single point with band energies (6 atoms, 20 k-points, bands at 4 k-points): 27 s on 32 vCPUs (AMD EPYC).", "HSE06 single point with band energies (12 atoms, 54 k-points, bands at 6 k-points): 62 s on 16 vCPUs (AMD EPYC).", "Together these used 73 vCPU-minutes."]}}